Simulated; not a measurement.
{"formula": "Y3PdAl5", "space_group": "P-62m", "property": "electric field gradients and quadrupole couplings", "method": {"name": "r²SCAN", "program": "our DFT code", "known_error": "In our tests on 74 crystals, 83 quadrupole couplings of various elements lay typically 10% from the measured ones, and within 25% four times in five, though small ones can be far off."}, "notes": ["The gradients are for atoms at rest. Vzz is the tensor's principal value of largest size. A coupling is the size of eQVzz/h, for the isotope's tabulated quadrupole moment Q (Stone, IAEA, INDC(NDS)-0833, 2021). A site's number counts its element's sites in the structure's order.", "The gradient at Pd is what is left of large parts that cancel. In our repeats of gradients over 0.3 × 10²¹ V/m² that passed our other checks, our DFT code's and VASP's sizes differed by over a quarter at 3 of 36 sites of Pd and 12 of 55 of Pt."], "caution": "Some of these results are doubtful; see the notes after them.", "structure": {"cell": {"a": 6.997, "c": 4.376}, "sites": [["Y", "3f", 0.4141, 0, 0], ["Pd", "1a", 0, 0, 0], ["Al", "2d", "1/3", "2/3", 0.5], ["Al", "3g", 0.7671, 0, 0.5]], "relaxed_in": "r²SCAN", "starting_structure": "a calculated one from the Alexandria database"}, "values": {"sites": {"Y": {"Vzz_1e21_V_per_m2": -4.73, "asymmetry": 0.49}, "Pd": {"Vzz_1e21_V_per_m2": -1.45, "asymmetry": 0.0, "isotope": "105Pd", "quadrupole_coupling_size_MHz": 23.1, "highest_NQR_line_MHz": 6.92}, "Al1": {"Vzz_1e21_V_per_m2": -2.4, "asymmetry": 0.0, "Vzz_axis": "along c", "isotope": "27Al", "quadrupole_coupling_size_MHz": 8.51, "highest_NQR_line_MHz": 2.55}, "Al2": {"Vzz_1e21_V_per_m2": -1.31, "asymmetry": 0.22, "Vzz_axis": "along c", "isotope": "27Al", "quadrupole_coupling_size_MHz": 4.66, "highest_NQR_line_MHz": 1.38}}}, "ground_state": {"method": "r²SCAN", "program": "our DFT code", "energy_above_hull_meV_per_atom": 0, "magnetic_order": "none"}, "notes_on_the_results": {"notes": ["By Löwdin's projections, Al1's p orbital along the axis of Vzz holds 0.96 electrons, and the two across it 0.75 each on average; Al2's p orbital along the axis of Vzz holds 0.91 electrons, and the two across it 0.73 each on average. These counts move charge from anions to cations, so they compare only between sites with like neighbours, and to about 0.03 electron. In our tests such counts followed large changes of a gradient, but not always those of about 10%.", "At Y and Pd, a coarser mesh of k-points may change the gradient by up to a quarter, or by 0.04 × 10²¹ V/m² where it is small."]}, "run_times": {"this_property": ["Our DFT code, r²SCAN single point with electric field gradients (9 atoms, 2,736 k-points): 18 s on 16 vCPUs (AMD EPYC).", "Our DFT code, r²SCAN single point with electric field gradients (9 atoms, 1,215 k-points): 24 s on 4 vCPUs (AMD EPYC).", "Our DFT code, r²SCAN single point (9 atoms, 539 k-points): 16 s on 4 vCPUs (AMD EPYC).", "Together these used 7.5 vCPU-minutes."]}}